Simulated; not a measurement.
{"kind": "a ferroelectric domain wall's energy and its barrier to moving", "material": "ZrO₂", "phase": "the polar orthorhombic phase (Pca2₁), with its long axis a, its polar and spacer layers of oxygen stacked along b, and its polar axis c. Its non-polar parent is taken as the cubic fluorite", "condition": "a bulk crystal strained across its polar axis, by 0% along a and −3% along b, with c relaxed, as in a film", "wall": "180° wall on (010), with the tetragonal pattern reversed and the polar layers shifted by half a cell", "domains": "B is A under the operation (−a,−b,−c) about a cation's site of the cubic fluorite. The tetragonal pattern is the oxygen columns' alternating shift along a.", "route": "As the wall moves, each oxygen stays within its own tetrahedron of cations.", "method": "Plane-wave PAW DFT at 0 K, with no applied field and no zero-point energy, in our DFT code, whose builds are named with the runs below. The main method is r²SCAN+rVV10, on whose forces the structures were relaxed. The periodic cell has 132 sites and two walls, and is 54 Å long. Its first two vectors are the single domain's, and its third was free, under that domain's own stress, so that the energies are enthalpies. The two domains were joined at a plane and relaxed. After a first, narrower search, the learned potential PET-MAD relaxed 180 shaken or shifted copies of one wall, in 2 rounds that each began from the lowest form so far. DFT relaxed 2 forms, that of the first search included, each with the second wall made an image of the first, and the wall's energy is half of the cell's excess. A form was barred if it changed the middle of a domain, moved the wall, left over 11.5 Å with no polar row, had a monoclinic layer or reversed the polarisation more than once. The step is a climbing elastic band of 17 images, on which one wall moves by 4.91 Å to its next like place, everywhere at once. PET-MAD relaxed 12 starting paths, and DFT 2 of them, with steps that the potential proposed. For those starts and steps, a rough term for long-range electric fields was added to the potential. r²SCAN and PBEsol each relaxed the main method's form again, on its own relaxed crystal's lattice, and its band too if that form lasted. The values in LDA and HSE06 are single points on the main method's structures, stretched to each one's own lattice, which tend to agree better than separate relaxations would. Our DFT code's energies are on a 4×4×1 k-mesh through Γ, where the relaxations had it shifted, at a cutoff of 540 eV (510 in HSE06). Its search for lower electronic states was on for each of those points, which were closed shells, without spin. A real wall moves far more easily, by small nuclei and with the help of heat.", "numerical_checks": "In a few early wurtzites and PbTiO₃, VASP's wall energies and barriers on the same structures lay within 3% of these. In 19 walls a search three times as wide changed no energy by over 0.1%, and lowered no barrier by over 3.4 mJ/m² (7%). In short cells of 17 wurtzites and PbTiO₃ the RPA's wall energies lay 3 to 14% over r²SCAN's, and its barriers within 9%. In AgI, CuI and CuBr its energies were 25 to 290% higher, and its barriers up to 41%. In nine fluorites its energies lay within 3%, but for the Pbca wall's, which were about 10 mJ/m² (35 to 71%) lower, and its barriers were up to 54% higher. In longer cells GaN's values moved by under 1%, and the energy and barrier of PbTiO₃'s 90° wall by 1.5 and 11%.", "series": ["The 180° wall on (010), with the tetragonal pattern reversed and the polar layers shifted by half a cell, moving so that each oxygen stays within its own tetrahedron of cations, in bulk ZrO₂ that is strained across its polar axis, changing the strain along b"], "lab_check": "No measured wall energy, barrier or binding energy was found for HfO₂ or ZrO₂, so these values are unchecked. Of the first twelve 180° walls calculated in Hf₀.₅Zr₀.₅O₂, the main method's lowest is the one that is locally Pbca, which is the one that has been imaged (PMC8814215). That is a weak test, since earlier calculations agree. A preprint's line scans find more La at two of HfO₂'s walls than in the domains (arXiv:2603.15041), and our mark, set beforehand, was that La paired with a vacancy binds by over 0.05 eV at more than half of the walls. It does so at four of the six that were calculated, one of them by only 0.07 eV, and the other two give no binding, since the vacancy hops. That too is weak, as it tests only a sign, and our rule for telling a hop was settled after those runs.", "doubts": ["A step of this wall has several routes, often within about a tenth of each other, which the methods rank differently. All follow the main method's here, so another's own barrier can be lower, the LDA's perhaps by a third."], "barrier_to_one_step_mJ_per_m2": {"r²SCAN+rVV10": 426.0, "r²SCAN": 424.2, "PBEsol": 394.1, "LDA": 380.5, "HSE06": 411.3}, "frame": "The wall lies in the xy plane, with the domain A above it and B below, and a step moves it upwards, so that B grows. From the non-polar parent, A's cations are shifted against its anions towards +x, and B's towards −x, and at a 90° wall both towards +z as well. A row is a line of atoms along x.", "in_r²SCAN+rVV10": {"single_domain": {"lattice_Å": {"a": 5.271, "b": 4.909, "c": 5.136}, "tensile_stress_GPa": {"a": -3.7, "b": -10.0, "c": 0.0}, "change_of_polarisation_as_the_wall_passes_by_Berry_phases_µC_per_cm2": 120.8}, "expansion_across_the_wall_pm": 8, "offset_of_A's_cation_lattice_from_B's_along_x_and_y_pm": [-12, 0], "form": "The wall has split in two. The polarisation reverses across one spacer layer, as in the antipolar phase (Pbca), and the extra layer lies within one domain, between polar layers of the same sign.", "rows_across_the_wall": {"columns": "element, height above the wall (Å), shift along x (Å) from the middle of its four cations in the cubic parent", "rows": ["O -8.9 0.632", "O -8.9 0.634", "O -6.5 -0.006", "O -6.5 -0.006", "O -4.0 0.653", "O -4.0 0.665", "O -1.6 0.015", "O -1.6 -0.019", "O 0.9 -0.613", "O 0.9 -0.555", "O 3.3 0.003", "O 3.3 -0.082", "O 5.8 -0.151", "O 5.8 -0.008", "O 8.2 -0.475", "O 8.2 -0.537"]}, "bonds_and_charges": {"about": "An ion's neighbours are the counter-ions within 1.27 times the mean of its three shortest bonds.", "in_a_domain": {"Zr": {"ions_by_number_of_neighbours": {"7": 4}, "shortest_mean_longest_bond_Å": [2.013, 2.149, 2.222], "least_and_most_Bader_charge": [2.69, 2.69]}, "O": {"least_and_most_Bader_charge": [-1.35, -1.34]}}, "within_2.9_Å_of_the_wall": {"Zr": {"ions_by_number_of_neighbours": {"7": 6}, "shortest_mean_longest_bond_Å": [1.998, 2.15, 2.293], "least_and_most_Bader_charge": [2.68, 2.69]}, "O": {"least_and_most_Bader_charge": [-1.35, -1.33]}}, "the_same_at_the_top_of_the_step": {"O": {"least_and_most_Bader_charge": [-1.36, -1.32]}, "Zr": {"ions_by_number_of_neighbours": {"8": 4}, "shortest_mean_longest_bond_Å": [2.046, 2.229, 2.589], "least_and_most_Bader_charge": [2.69, 2.72]}}}, "step": {"wall's_area_in_the_cell_Å2": 27.1, "images'_energies_meV": [0, 45, 140, 320, 532, 720, 710, 719, 699, 602, 421, 299, 234, 195, 185, 185, 126, 41, -2], "share_of_the_step's_dipole_by_formal_charges": [0.0, 0.0, -0.03, 0.02, 0.13, 0.24, 0.29, 0.39, 0.5, 0.66, 0.76, 0.81, 0.84, 0.85, 0.9, 0.94, 0.97, 1.0, 1.0], "furthest_move": "O, by 1.85 Å", "order": "The cell's 2 moving rows go partly out of step."}}, "in_r²SCAN": {"lattice_Å": {"a": 5.286, "b": 4.92, "c": 5.15}, "tensile_stress_GPa": {"a": -3.5, "b": -10.0, "c": 0.0}, "change_of_polarisation_as_the_wall_passes_by_Berry_phases_µC_per_cm2": 116.6}, "in_PBEsol": {"lattice_Å": {"a": 5.256, "b": 4.899, "c": 5.125}, "tensile_stress_GPa": {"a": -3.6, "b": -9.6, "c": 0.0}, "change_of_polarisation_as_the_wall_passes_by_Berry_phases_µC_per_cm2": 121.6}, "band_edges": {"about": "On the k-mesh, with the potentials lined up in the middles of the domains.", "r²SCAN+rVV10": {"gap_of_a_single_domain_eV": 4.336, "gap_of_the_cell_with_walls_eV": 4.153, "shifts_of_its_valence_and_conduction_edges_eV": [0.13, -0.05]}, "HSE06": {"gap_of_a_single_domain_eV": 5.453, "gap_of_the_cell_with_walls_eV": 5.255, "shifts_of_its_valence_and_conduction_edges_eV": [0.15, -0.05]}}, "structure_in_r²SCAN+rVV10": {"about": "The atoms within 5.5 Å of the plane where the domains were joined, in Å.", "cell": [[5.136, 0.0, 0.0], [0.0, 5.271, 0.0], [-0.002, 0.001, 54.154]], "atoms": ["Zr 0.098 -0.180 -5.176", "Zr 2.666 2.814 -5.175", "O 2.029 1.982 -3.451", "O 4.597 0.652 -3.451", "O 2.041 4.614 -4.248", "O 4.609 3.292 -4.248", "Zr 0.085 2.453 -2.525", "Zr 2.653 0.180 -2.524", "O 1.357 1.256 -1.170", "O 3.926 1.378 -1.170", "O 1.323 4.023 -1.640", "O 3.891 3.883 -1.640", "Zr 0.031 -0.172 -0.285", "Zr 2.600 2.806 -0.286", "O 0.656 0.692 1.405", "O 3.224 1.942 1.405", "O 0.714 3.332 0.688", "O 3.283 4.573 0.688", "Zr -0.061 2.508 2.353", "Zr 2.507 0.126 2.353", "O 1.277 1.523 3.642", "O 3.845 1.112 3.643", "O 1.192 4.121 3.396", "O 3.760 3.784 3.396", "Zr 0.040 -0.022 4.750", "Zr 2.608 2.657 4.750"]}, "run_times": ["r²SCAN+rVV10 relaxation of the unit cell in our DFT code, with starts or steps proposed by the learned potential PET-MAD, and its Berry phases, 2 runs (12 atoms): 42 to 179 s each on 8 vCPUs (AMD EPYC, Intel Xeon).", "r²SCAN+rVV10 relaxations and elastic bands of a clean wall in our DFT code, with starts or steps proposed by the learned potential PET-MAD and a rough term for long-range fields (132 atoms): 13,587 s on 16 vCPUs (AMD EPYC).", "search for a wall's forms by the learned potential PET-MAD, with a rough term for long-range fields, 2 runs (132 atoms): 745 to 751 s each on 16 vCPUs (AMD EPYC, Intel Xeon).", "r²SCAN+rVV10 relaxation of a clean wall in our DFT code, with starts or steps proposed by the learned potential PET-MAD, 3 runs (132 atoms): 127 to 663 s each on 16 vCPUs (AMD EPYC, Intel Xeon).", "search for a wall's paths by the learned potential PET-MAD, with a rough term for long-range fields (132 atoms): 1,855 s on 16 vCPUs (AMD EPYC).", "r²SCAN+rVV10 elastic band of a clean wall in our DFT code, with starts or steps proposed by the learned potential PET-MAD and a rough term for long-range fields, 4 runs (132 atoms): 2,972 to 8,888 s each on 16 vCPUs (AMD EPYC, Intel Xeon, Intel Xeon Platinum 8488C).", "r²SCAN+rVV10 single points in our DFT code, with a search for lower electronic states (132 atoms): 1,166 s on 16 vCPUs (Intel Xeon 6975P-C).", "LDA relaxation of the unit cell in our DFT code, with starts or steps proposed by the learned potential PET-MAD, and its Berry phases, 2 runs (12 atoms): 42 to 48 s each on 8 vCPUs (AMD EPYC).", "LDA single points in our DFT code, with a search for lower electronic states (132 atoms): 352 s on 16 vCPUs (Intel Xeon 6975P-C).", "HSE06 relaxation of the unit cell in our DFT code, with starts or steps proposed by the learned potential PET-MAD, 2 runs (12 atoms): 51 to 54 s each on 8 vCPUs (AMD EPYC).", "HSE06 single points in our DFT code, with a search for lower electronic states (132 atoms): 101 s on one H100.", "r²SCAN relaxation of the unit cell in our DFT code, with starts or steps proposed by the learned potential PET-MAD, and its Berry phases, 2 runs (12 atoms): 49 to 162 s each on 8 vCPUs (AMD EPYC, Intel Xeon).", "r²SCAN relaxations and elastic bands of a clean wall in our DFT code, with starts or steps proposed by the learned potential PET-MAD and a rough term for long-range fields (132 atoms): 19,827 s on 16 vCPUs (Intel Xeon).", "r²SCAN relaxation of a clean wall in our DFT code, with starts or steps proposed by the learned potential PET-MAD, 2 runs (132 atoms): 359 to 417 s each on 16 vCPUs (AMD EPYC 9755, Intel Xeon 6975P-C).", "r²SCAN elastic band of a clean wall in our DFT code, with starts or steps proposed by the learned potential PET-MAD and a rough term for long-range fields (132 atoms): 7,627 s on 16 vCPUs (AMD EPYC 9755).", "r²SCAN single points in our DFT code, with a search for lower electronic states (132 atoms): 965 s on 16 vCPUs (AMD EPYC 9755).", "PBEsol relaxation of the unit cell in our DFT code, with starts or steps proposed by the learned potential PET-MAD, and its Berry phases, 2 runs (12 atoms): 51 to 200 s each on 8 vCPUs (AMD EPYC, Intel Xeon).", "PBEsol relaxations and elastic bands of a clean wall in our DFT code, with starts or steps proposed by the learned potential PET-MAD and a rough term for long-range fields (132 atoms): 25,194 s on 16 vCPUs (Intel Xeon).", "PBEsol relaxation of a clean wall in our DFT code, with starts or steps proposed by the learned potential PET-MAD, 2 runs (132 atoms): 247 to 333 s each on 16 vCPUs (AMD EPYC 9755, Intel Xeon 6975P-C).", "PBEsol elastic band of a clean wall in our DFT code, with starts or steps proposed by the learned potential PET-MAD and a rough term for long-range fields (132 atoms): 3,543 s on 16 vCPUs (AMD EPYC 9755).", "PBEsol single points in our DFT code, with a search for lower electronic states (132 atoms): 286 s on 16 vCPUs (AMD EPYC 9755)."]}